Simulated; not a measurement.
{"material": "amorphous Zn₄₆Mg₂₈Hf₂₁In₅ oxide", "nominal_atomic_percent": {"Hf": 9.4, "In": 2.24, "Mg": 12.53, "O": 55.26, "Zn": 20.58}, "how_its_cells_were_made": "The learned potential PET-MAD-S 1.6 cooled 6 melts of about 100 atoms (starting temperature 3500 to 4300 K) at 78 to 95 K/ps, with its pressure corrected to DFT's, to 45% of their starting temperature, and then to 300 K in a few ps. VASP, in r²SCAN+rVV10 without spin, then relaxed each glass's atoms and volume at 0 K. Springs kept the hot anions from pairing. So fast a quench leaves more disorder than a real glass has, and the composition may really crystallise or unmix.", "cell": "Number 3 of 6. One cell's values scatter about the glass's.", "atoms_in_the_cell": {"Hf": 10, "In": 2, "Mg": 12, "O": 56, "Zn": 21}, "structure": {"method": "A learned potential's quench, last relaxed in r²SCAN+rVV10 by our DFT code.", "cubic_cell_side_angstrom": 10.804, "positions_angstrom": {"Hf": [[7.79, 10.01, 3.28], [0.78, 0.01, 4.24], [5.38, 2.06, 3.63], [1.93, 3.71, 2.91], [7.36, 0.76, 8.46], [4.01, 7.08, 6.6], [1.6, 7.03, 9.02], [10.71, 9.07, 1.01], [3.93, 4.49, 8.63], [7.0, 7.77, 5.64]], "In": [[4.13, 1.57, 0.69], [1.98, 9.96, 6.88]], "Mg": [[0.22, 0.9, 9.19], [0.99, 5.98, 1.06], [0.46, 1.67, 1.2], [6.7, 7.3, 2.22], [4.03, 6.27, 3.48], [9.16, 8.99, 8.5], [1.91, 3.62, 10.61], [3.08, 2.49, 5.51], [5.2, 9.3, 8.92], [3.6, 6.92, 0.84], [3.72, 1.44, 8.38], [7.44, 1.67, 1.23]], "O": [[7.24, 9.6, 9.23], [5.11, 5.58, 7.39], [1.79, 8.07, 0.02], [5.23, 6.05, 1.89], [7.5, 0.57, 6.31], [5.65, 4.72, 9.9], [5.33, 6.64, 4.93], [0.19, 9.63, 5.88], [8.72, 4.6, 10.03], [1.46, 1.22, 5.85], [7.56, 6.98, 0.49], [0.82, 9.28, 2.88], [2.49, 5.64, 2.33], [6.38, 3.37, 4.79], [2.53, 5.81, 7.6], [2.83, 5.44, 10.21], [3.61, 3.08, 7.27], [0.73, 1.74, 3.2], [2.69, 6.83, 5.04], [9.5, 0.07, 4.21], [9.28, 2.13, 1.55], [2.64, 9.78, 4.85], [5.73, 2.7, 1.58], [2.37, 2.45, 1.32], [4.13, 10.53, 10.49], [3.64, 2.78, 9.82], [10.52, 6.35, 5.02], [4.49, 0.45, 2.44], [1.58, 3.84, 4.89], [10.75, 4.37, 7.05], [9.44, 0.19, 8.27], [0.67, 10.78, 0.17], [4.76, 7.9, 10.33], [0.19, 7.93, 8.01], [3.79, 3.3, 3.63], [8.01, 7.84, 3.72], [8.54, 8.62, 6.63], [9.04, 9.94, 1.67], [5.54, 8.4, 6.99], [7.74, 5.94, 6.07], [5.32, 0.34, 8.03], [3.0, 8.41, 7.9], [7.21, 1.11, 3.13], [2.04, 0.31, 8.57], [7.55, 2.75, 7.79], [0.47, 4.16, 1.5], [9.35, 3.05, 5.06], [4.52, 1.07, 5.14], [6.56, 9.26, 1.78], [3.79, 8.23, 2.56], [6.19, 9.49, 4.57], [0.28, 2.7, 9.94], [9.62, 8.44, 10.26], [10.35, 7.08, 1.69], [7.11, 1.7, 10.18], [0.26, 5.83, 9.95]], "Zn": [[9.77, 7.04, 3.44], [9.38, 2.03, 3.45], [9.29, 4.92, 5.84], [9.28, 6.48, 10.62], [5.46, 4.44, 1.05], [7.75, 9.02, 0.19], [2.16, 8.16, 3.7], [5.67, 10.67, 6.15], [7.68, 2.47, 5.91], [2.33, 9.94, 10.19], [7.18, 3.61, 9.41], [4.71, 9.44, 1.21], [10.31, 4.25, 8.86], [9.24, 10.54, 6.24], [6.1, 4.89, 5.84], [1.38, 5.49, 5.88], [10.33, 7.81, 6.22], [6.08, 6.58, 10.19], [0.28, 2.75, 5.96], [4.32, 9.94, 3.87], [9.67, 3.68, 0.56]]}}, "density": {"method": "The volume that VASP's r²SCAN+rVV10 gave after the learned potential's quench.", "known_error": "It was 4% from the measured density (root mean square) in 45 oxide glasses and dense films.", "g_per_cm3": 6.02}, "thermal_conductivity": {"method": "Calculated by the harmonic theory of Allen and Feldman, in r²SCAN+rVV10 without spin, by our plane-wave PAW DFT code. That relaxed the cell's atoms again at its volume, to 0.003 eV/Å, and found its force constants by perturbation theory, at 500 eV and Γ. They were interpolated to 4×4×4 wavevectors, with the long-ranged forces of the Born charges. A mode's diffusivity sums its couplings to the others by the heat flux, and we gave that sum's delta function a Gaussian's standard deviation of 1.1 meV, which is four spacings of the lower half of the modes. The modes have Bose–Einstein statistics, and the structure is frozen at every temperature. Anharmonicity, the long free paths of sound waves, any electrons' heat and a film's interfaces are left out.", "known_error": "It usually reads low, and it failed its check on films. For about 55 bulk oxide glasses at room temperature, it gave a median 0.8 of the measured value, and 0.65 to 1.1 for eight in ten. About a quarter of those were measured as diffusivities, which we multiplied by our own heat capacities. For 19 oxide and nitride films the median was 0.8 too, but that range was 0.5 to 1.6, and it predicted the changes between one laboratory's films no better than assuming none. In–Zn and In–Ga–Zn oxides read 0.45 to 0.75, and no oxide of Hf or Zr could be checked. Other temperatures are nearly unchecked, and the cold values can be much lower still, as Si₃N₄'s was at 100 K.", "at_300_k_w_per_m_k": 0.807, "along_x_y_and_z_at_300_k_w_per_m_k": [0.784, 0.787, 0.851], "by_temperature_w_per_m_k": {"100 K": 0.428, "150 K": 0.577, "200 K": 0.683, "250 K": 0.757, "300 K": 0.807, "400 K": 0.869, "500 K": 0.902, "600 K": 0.922}}, "dielectric_response": {"method": "Perturbation theory in r²SCAN+rVV10 by our DFT code, on a shifted 2×2×2 mesh, with the ions' part from the harmonic modes at Γ. One soft mode can dominate that part in a cell.", "known_error": "These weren't themselves checked against measurements. In 356 oxide cells both constants were a median 2% above those of a method in VASP, whose static constant erred by about 25% against measured oxides. That one was 1.6 to 1.8 times too high for five of nine films with much La or Zr, and only 0.4 to 0.6 of the four highest measured constants, those of Nb₂O₅, SrTa₂O₆, LaLuO₃ and a bismuth borate.", "electronic_dielectric_constant": 3.75, "static_dielectric_constant": 13.9, "mean_born_charges_e": {"Hf": 4.7, "In": 3.13, "Mg": 2.05, "O": -2.16, "Zn": 2.05}}, "run_times": ["r²SCAN+rVV10 relaxation, perturbation theory with a field and Allen–Feldman sums in our DFT code (101 atoms): 830 s on 16 vCPUs (AMD EPYC)."]}